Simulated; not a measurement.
{"formula": "SrNb4O6", "space_group": "P4/mmm", "property": "band gap", "method": {"name": "HSE06, without phonons or spin–orbit coupling", "program": "dft", "known_error": "In our tests HSE06 closed several narrow gaps, of up to 0.3 eV, and an optical one of 0.75 eV. A zero can also be false where the real crystal has a lower symmetry."}, "notes": ["The calculation keeps the crystal's symmetry, so it could miss a gap that needs orbitals or charges to order, or atoms to pair.", "The remaining notes are on the crystal's structure and ground state.", "A crystal with this formula and space group has been made, but this one began from another, predicted structure, and needn't have the same arrangement of atoms."], "structure": {"cell": {"a": 4.176, "c": 8.083}, "sites": [["Sr", "1a", 0, 0, 0], ["Nb", "2e", 0, 0.5, 0.5], ["Nb", "2h", 0.5, 0.5, 0.2513], ["O", "1b", 0, 0, 0.5], ["O", "1c", 0.5, 0.5, 0], ["O", "4i", 0, 0.5, 0.2368]], "relaxed_in": "r²SCAN", "starting_structure": "a calculated one from the Alexandria database"}, "values": {"band_gap_eV": 0.0}, "ground_state": {"method": "r²SCAN", "program": "dft", "energy_above_hull_meV_per_atom": 5, "band_gap_eV": 0.0, "magnetic_order": "none"}, "run_times": {"this_property": ["HSE06 single point with band energies (11 atoms, 128 k-points, bands at 2 k-points): 61 s on 16 vCPUs (AMD EPYC).", "HSE06 single point (11 atoms, 128 k-points): 43 s on 16 vCPUs (AMD EPYC).", "Together these used 28 vCPU-minutes."]}}